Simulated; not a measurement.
{"formula": "NaTlGa2Te4", "space_group": "I422", "property": "refractive index and optical absorption", "method": {"name": "r²SCAN+rVV10 by independent particles, moved to HSE06's gap, without excitons, local fields, phonons or spin–orbit coupling", "program": "dft", "known_error": "In our tests on 54 crystals with direct gaps over 1.2 eV, it missed the refractive index measured below the gap by 3% on average, while Abbe numbers were about a quarter too high, and absorption near the edge was often only half the measured."}, "notes": ["If p, d or f levels of Tl and Te form a band edge, spin–orbit coupling mixes them, which can shrink the spread between polarisations.", "The onsets share the error of HSE06's gap. In our tests on 56 compounds of Tl, Pb or Bi, HSE06 without spin–orbit coupling missed the measured gap by 0.5 eV on average, and was usually too wide.", "Coordinates of k are in the reciprocal axes of the conventional cell.", "The remaining notes are on the crystal's structure and ground state.", "The gap in r²SCAN+rVV10 is typically 20 to 30% too narrow, by our tests.", "With spin–orbit coupling a gap in r²SCAN+rVV10 is usually too narrow, so it needn't be nearer the real one than the gap without."], "caution": "Some of these results are doubtful; see the notes after them.", "values": {"refractive_index_at_long_wavelengths": 3.17, "electronic_permittivity": 10.0, "refractive_index_at_589_nm": 3.91, "refractive_index_at_589_nm_by_polarisation": {"across c": 3.83, "along c": 4.08}, "birefringence_at_long_wavelengths": 0.209, "birefringence_at_589_nm": 0.254, "abbe_number": null, "onset_of_direct_absorption_at_1_per_μm_eV": 1.76, "onset_above_band_gap_eV": 0.18, "onset_of_direct_absorption_at_10_per_μm_eV": 2.28, "direct_absorption_at_589_nm_per_μm": 4.7, "efficiency_of_an_ideal_solar_cell_0.5_μm_thick_by_direct_absorption_percent": 23.9}, "structure": {"cell": {"a": 8.304, "c": 6.831}, "sites": [["Na", "2a", 0, 0, 0], ["Tl", "2b", 0, 0, 0.5], ["Ga", "4c", 0, 0.5, 0], ["Te", "8j", 0.3276, 0.8276, 0.25]], "relaxed_in": "r²SCAN+rVV10", "starting_structure": "a calculated one from the Open Quantum Materials Database"}, "ground_state": {"method": "r²SCAN+rVV10", "program": "dft", "energy_above_hull_meV_per_atom": 0, "magnetic_order": "none"}, "notes_on_the_results": {"notes": ["Every transition is moved up by 0.35 eV, which makes the least direct gap 1.73 eV, as in HSE06. The band gap in HSE06 is 1.58 eV, and without phonons nothing is absorbed between the two.", "The transition across r²SCAN+rVV10's least direct gap, at a point near k = (0.5, 0.5, 0.26), is allowed: its Kane energy 2|p|²/m is 1.51 eV, as a mean over polarisations (2.3 across c and 0.00 along c).", "Some polarisation reaches 1 per μm at 1.74 eV, and at 2.06 eV all of them do, a spread of 0.32 eV. By axis, it is first reached at 1.74 eV across c and 2.06 eV along c.", "Up to 9 eV, the mean ε₂, smoothed by 0.1 eV, has a peak of 17 at 3.7 eV.", "Light of 589 nm lies above the direct gap, so the index there is the real part of a complex one, which we haven't tested and which can change fast with the wavelength. The mean index rises by 0.3030 from 656 to 486 nm, for an Abbe number of 9.6, which doesn't count, since the crystal absorbs at or near those wavelengths.", "Sunlight (AM1.5G) offers 26.2 mA/cm² above the band gap of 1.58 eV, of which a film 500 nm thick on a mirror, with no reflection at its front, absorbs 20.4 by direct transitions. With only the radiative loss of a perfect absorber with that gap, a film's efficiency would be 23.9%.", "Spin–orbit coupling, which is left out, narrows the least direct gap by 0.31 eV, and may move the onsets by as much. The absorption at 589 nm could then be much stronger. A solar cell's efficiency could be far from this one."]}, "run_times": {"this_property": ["HSE06 single point with band energies (8 atoms, 4×4×4 k-mesh, bands at 6 k-points): 26 s on 16 vCPUs (Intel Xeon).", "r²SCAN+rVV10 single point with independent-particle optics (8 atoms, 4×4×4 k-mesh, 98 bands, k·p interpolation between the k-points): 70 s on 4 vCPUs (Intel Xeon).", "r²SCAN+rVV10 single point with independent-particle optics (8 atoms, 4×4×4 k-mesh, 1 k-point for the optics, 14 empty bands): 34 s on 4 vCPUs (Intel Xeon).", "Together these used 14 vCPU-minutes."]}}